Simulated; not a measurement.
{"formula": "V2Ir2Pd", "space_group": "P4/mbm", "property": "relaxed structure and formation energy", "method": {"name": "r²SCAN", "program": "dft", "known_error": "On alloys and other crystals with few anions or none in our tests, it missed measured formation enthalpies by 0.05 eV per atom and volumes by 1.5% on average. Its competing phases and elements may have used any of our builds. Put on one zero, their energies agreed within 0.13 meV per atom in nine of ten, but about one magnetic run in fifty ended in another state."}, "notes": ["A learned potential took the relaxation's first steps, and DFT finished it. No distortion of lower symmetry was looked for, except any that an order of spins or orbitals brings, so the crystal may be unstable against one.", "The values with spin–orbit coupling rest on a further run, with no atom moved. All the others leave it out.", "The hull is built from a list of measured and predicted phases of these elements, in the same method. Most of those were relaxed by a learned potential and then loosely by DFT, which in a few left the potential's cell as it was.", "In our tests the cohesive energies of 22 transition metals missed by 0.4 eV per atom on average, and a compound carries its elements' errors in proportion.", "The states at the Fermi level are averaged over about 0.1 eV.", "The formation energy is relative to bcc V, fcc Ir and fcc Pd (ferromagnetic in r²SCAN, unlike the real metal; the moments lower that metal by about 10 meV per Pd atom).", "Our list of phases has no other structure of this formula, so none was compared."], "structure": {"cell": {"a": 7.21, "c": 2.785}, "sites": [["V", "4g", 0.1628, 0.6628, 0], ["Ir", "4h", 0.3643, 0.8643, 0.5], ["Pd", "2b", 0, 0, 0.5]], "relaxed_in": "r²SCAN", "before_relaxation": {"source": "a calculated one from the Alexandria database", "space_group": "P4/mbm", "cell": {"a": 7.27, "c": 2.802}, "sites": [["V", "4g", 0.1635, 0.6635, 0], ["Ir", "4h", 0.3651, 0.8651, 0.5], ["Pd", "2b", 0, 0, 0.5]]}}, "values": {"formation_energy_eV_per_atom": -0.412, "energy_above_hull_meV_per_atom": 100, "cohesive_energy_eV_per_atom": 5.95, "band_gap_eV": 0.0, "states_at_fermi_level_per_eV_per_atom": 0.76, "unenhanced_sommerfeld_coefficient_mJ_per_K2_per_mol_of_atoms": 1.8, "density_g_per_cm3": 13.59, "volume_Å3_per_atom": 14.48, "magnetic_order": "none", "formation_energy_with_spin_orbit_eV_per_atom": -0.412, "band_gap_with_spin_orbit_eV": 0.0, "states_at_fermi_level_with_spin_orbit_per_eV_per_atom": 0.76, "dimensions_of_bonding": 3, "is_polar": false, "nearest_neighbours_Å": {"V–Ir": 2.48, "Pd–Pd": 2.79}, "neighbours": {"V": "6 Ir (2 at 2.48 and 4 at 2.57 Å), 2 V at 2.79 Å and 4 Pd at 3.04 Å", "Ir": "6 V (2 at 2.48 and 4 at 2.57 Å), 3 Ir (1 at 2.77 and 2 at 2.79 Å) and 2 Pd at 2.80 Å", "Pd": "2 Pd at 2.79 Å, 4 Ir at 2.80 Å and 8 V at 3.04 Å"}, "lowest_mixture_of_other_formulas": [{"formula": "VIr", "space_group": "Cmmm", "share_of_atoms": 0.6, "formation_energy_eV_per_atom": -0.605, "structure_is_from": "the Materials Project"}, {"formula": "VPd3", "space_group": "I4/mmm", "share_of_atoms": 0.267, "formation_energy_eV_per_atom": -0.278, "structure_is_from": "the Materials Project"}, {"formula": "VIr3", "space_group": "P6_3/mmc", "share_of_atoms": 0.133, "formation_energy_eV_per_atom": -0.554, "structure_is_from": "the Materials Project"}], "energy_above_that_mixture_meV_per_atom": 100}, "notes_on_the_results": {"notes": ["The VIr₃ in the mixture lies 19 meV per atom below a measured form, which is in space group Pm-3m (COD 1538096).", "No lower state came from starting with parallel or opposed spins."]}, "run_times": {"relaxation_and_ground_state": ["The learned potential PET-OMat, first guess at the structure, which DFT may not use (10 atoms): 11 s on 4 vCPUs (AMD EPYC).", "r²SCAN single point, 9 runs (10 atoms): from 11 s (288 k-points, light settings) to 63 s (288 k-points, spin-polarised, light settings) on 4 vCPUs (Intel Xeon), summing to 4.6 min.", "r²SCAN single point, 3 runs (20 atoms, 160 k-points, spin-polarised, light settings): 10 to 37 s each on 16 vCPUs, summing to 78 s.", "r²SCAN relaxation (10 atoms, 252 k-points, 5 steps): 29 s on 4 vCPUs (Intel Xeon).", "r²SCAN single point with band energies (10 atoms, 288 k-points, bands at 169 k-points): 9 s on 16 vCPUs (Intel Xeon).", "r²SCAN single point with density of states (10 atoms, 162 k-points, 1,296-point k-mesh for the density of states): 26 s on 4 vCPUs (Intel Xeon).", "r²SCAN+SOC single point with density of states (10 atoms, 162 k-points, 1,296-point k-mesh for the density of states): 32 s on 16 vCPUs (Intel Xeon).", "Together these used 55 vCPU-minutes."]}}